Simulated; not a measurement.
{"formula": "NaLiTi3O7", "space_group": "Fmmm", "property": "orbital make-up of the electronic states", "method": {"name": "r²SCAN, with Löwdin's projections of the states", "program": "our DFT code", "known_error": "In our tests on 61 crystals, our DFT code and VASP agreed within 0.05 eV on a centre and 1 point on a share nine times in ten, but another choice of orbitals often changes a share by 10 to 60% of itself, and typically moves a centre by 0.1 eV, or by 0.3 for an early metal's d and 0.7 for a metal's p."}, "notes": ["Our DFT code projects the states on free atoms' orbitals, made orthogonal by Löwdin's method, and our own script averages over energy, so counts and shares are approximate.", "A shell's centre is the mean energy of the middle 80% of its filled states, over all its element's atoms, and its marks are the means around their 10% and 90% points. Its count includes its share of the bonds, so a formally empty shell has one too.", "What a shell has below the lowest energy that is counted, as in the 2s bands of N, O and F, is left out, so its count can be short.", "Energies are from the valence-band top, and states are counted down to −12 eV. A shell may have gaps between its marks, so its centre is a mean and needn't be a level. Weight in a distant band can pull a mark far out, and the centre too.", "The shares of the highest filled and the lowest empty state are means over any states that are degenerate with them. Those within 0.3 eV can differ, since a flatter band nearby can outweigh that state.", "The rest of the states lies in shells that aren't named, such as most elements' outer s, or in no orbital, as between the atoms. Most metals' empty p shells aren't projected on, so their neighbours' counts and shares take in part of that weight.", "The remaining notes are on the crystal's structure and ground state.", "In a wide-gap oxide of Ti, V, Nb, Ta, Mo or W, the gap in r²SCAN is typically 0 to 15% below the measured edge of absorption, by our tests."], "values": {"filled_shells": {"Ti 3d": {"electrons_per_atom": 2.0, "centre_eV": -3.0, "lower_mark_eV": -4.1, "upper_mark_eV": -1.2}, "O 2p": {"electrons_per_atom": 4.9, "centre_eV": -2.08, "lower_mark_eV": -3.9, "upper_mark_eV": -0.4}}, "shares_within_0.3_eV_of_the_valence_band_top_percent": {"O 2p": 96, "Ti 3d": 2, "the rest": 2}, "shares_within_0.3_eV_of_the_conduction_band_bottom_percent": {"Ti 3d": 87, "O 2p": 11, "the rest": 2}, "shares_of_the_highest_filled_state_percent": {"O 2p": 94, "Ti 3d": 5, "the rest": 1}, "shares_of_the_lowest_empty_state_percent": {"Ti 3d": 82, "O 2p": 14, "the rest": 4}}, "structure": {"cell": {"a": 5.714, "b": 11.212, "c": 16.467}, "sites": [["Na", "8h", 0, 0.1296, 0], ["Li", "8i", 0, 0, 0.1833], ["Ti", "8f", 0.25, 0.25, 0.25], ["Ti", "16m", 0, 0.1272, 0.3913], ["O", "8h", 0, 0.3334, 0], ["O", "16j", 0.25, 0.25, 0.1317], ["O", "16m", 0, 0.134, 0.2638], ["O", "16n", 0.2238, 0, 0.3938]], "relaxed_in": "r²SCAN", "starting_structure": "a calculated one from the Materials Project"}, "ground_state": {"method": "r²SCAN", "program": "our DFT code", "energy_above_hull_meV_per_atom": 0, "magnetic_order": "none"}, "run_times": {"this_property": ["Our DFT code, r²SCAN single point with density of states (24 atoms, 5×5×5 k-mesh, 12×12×12 k-mesh for the density of states): 58 s on 16 vCPUs (Intel Xeon)."]}}